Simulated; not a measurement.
{"formula": "Rb2SrCeO4", "space_group": "P2/m", "property": "band gap", "method": {"name": "HSE06, without phonons or spin–orbit coupling, but for the values that name the coupling", "program": "dft", "known_error": "In our three tests on gaps that end in an empty f level, HSE06 without spin–orbit coupling lay 0 to 1.1 eV above the measured optical gap."}, "notes": ["Coordinates of k are in the reciprocal axes of the conventional cell."], "structure": {"cell": {"a": 6.315, "b": 3.662, "c": 6.833, "beta": 108.12}, "sites": [["Rb", "1a", 0, 0, 0], ["Rb", "1e", 0.5, 0.5, 0], ["Sr", "1f", 0, 0.5, 0.5], ["Ce", "1g", 0.5, 0, 0.5], ["O", "2m", 0.2646, 0, 0.6787], ["O", "2n", 0.2931, 0.5, 0.3172]], "relaxed_in": "r²SCAN", "starting_structure": "a calculated one from the Alexandria database"}, "values": {"band_gap_eV": 4.06, "gap_type": "indirect", "valence_top_at": "Γ", "conduction_bottom_at": "zone-boundary point k = (0, 0.5, 0.5)", "least_direct_gap_eV": 4.14, "least_direct_gap_at": "zone-boundary point k = (0.5, 0.5, −0.5)", "band_gap_with_spin_orbit_eV": 3.98}, "ground_state": {"method": "r²SCAN", "program": "dft", "energy_above_hull_meV_per_atom": 0, "band_gap_eV": 2.42, "magnetic_order": "none"}, "notes_on_the_results": {"notes": ["The gap with spin–orbit coupling is HSE06's, less the 0.08 eV that the coupling takes from the gap in r²SCAN on this structure."]}, "run_times": {"this_property": ["HSE06 single point with band energies (8 atoms, 72 k-points, bands at 4 k-points): 55 s on 16 vCPUs (Intel Xeon).", "r²SCAN+SOC single point with band energies (8 atoms, 60 k-points, with a search for the band edges over many further k-points): 8 s on 16 vCPUs (Intel Xeon).", "Together these used 17 vCPU-minutes.", "Of these, the runs added for a study of the band edges with spin–orbit coupling (methods run: r²SCAN+SOC) used 2.1 vCPU-minutes.", "A calculation may also rest on runs that weren't added for it."]}}